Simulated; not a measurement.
{"formula": "LaPO4", "space_group": "P2_1/c", "property": "dielectric response", "method": {"name": "r²SCAN perturbation theory, at 0 K", "program": "dft", "known_error": "In our tests against measurements, in r²SCAN, electronic permittivities of main-group and closed-shell compounds were typically 4% too high (65 crystals), and static ones under 20 were 4% off (85, mostly measured at room temperature)."}, "notes": ["The indices and the reflectance, at normal incidence, hold well below the gap and above the vibrations, and the polarisability is by Clausius and Mossotti's relation. A single permittivity is a mean over directions, and the single index and the reflectance follow from the mean electronic permittivity. The principal indices are listed lowest first, and the birefringence is their spread.", "Tensors have x along a and y in the plane of a and b, and a Born tensor is that of the atom at its site's listed position, with a row for each direction of the field. An element's sites are numbered in the structure's order.", "The listed frequencies are harmonic, at Γ and transverse, with each degenerate set given once. Stability away from Γ wasn't calculated.", "The remaining notes are on the crystal's structure and ground state.", "The gap in r²SCAN is typically 20 to 30% too narrow, by our tests."], "caution": "The crystal's structure or ground state is in some doubt; see the notes after the results.", "structure": {"cell": {"a": 6.511, "b": 7.097, "c": 8.299, "beta": 126.42}, "sites": [["La", "4e", 0.1818, 0.16, 0.2826], ["P", "4e", 0.3078, 0.6638, 0.1953], ["O", "4e", 0.1173, 0.6693, 0.6195], ["O", "4e", 0.1958, 0.5078, 0.2506], ["O", "4e", 0.3293, 0.6075, 0.0264], ["O", "4e", 0.4186, 0.215, 0.1291]], "relaxed_in": "r²SCAN", "starting_structure": "a measured one from the Crystallography Open Database"}, "values": {"static_permittivity": 12.0, "electronic_permittivity": 3.34, "ionic_permittivity": 8.7, "refractive_index": 1.83, "principal_refractive_indices": [1.808, 1.81, 1.867], "birefringence": 0.059, "reflectance_below_the_gap": 0.086, "electronic_polarisability_Å3_per_formula_unit": 8.08, "static_permittivity_tensor": [[13.0, 0, 0.2], [0, 11.3, 0], [0.2, 0, 11.9]], "electronic_permittivity_tensor": [[3.48, 0, -0.02], [0, 3.27, 0], [-0.02, 0, 3.28]], "born_charges_e": [{"site": "La", "mean": 4.26, "tensor": [[4.28, 0.18, -0.1], [0.1, 4.26, -0.1], [-0.11, -0.2, 4.23]]}, {"site": "P", "mean": 3.61, "tensor": [[4.15, 0.09, 0.03], [0.02, 3.37, 0.05], [0.08, 0.01, 3.32]]}, {"site": "O1", "mean": -1.98, "tensor": [[-1.84, -0.44, -0.11], [-0.47, -2.3, -0.15], [-0.1, -0.08, -1.81]]}, {"site": "O2", "mean": -1.98, "tensor": [[-2.27, -0.44, 0.15], [-0.43, -2.54, 0.26], [0.1, 0.32, -1.11]]}, {"site": "O3", "mean": -1.96, "tensor": [[-2.16, 0.26, 0.34], [0.25, -1.56, -0.57], [0.33, -0.48, -2.17]]}, {"site": "O4", "mean": -1.95, "tensor": [[-2.15, 0.08, -0.31], [0.1, -1.23, 0.56], [-0.3, 0.51, -2.46]]}], "infrared_active_frequencies_cm-1": [90, 121, 125, 148, 156, 172, 188, 196, 198, 204, 223, 234, 240, 270, 277, 384, 394, 481, 486, 521, 546, 556, 562, 601, 618, 946, 948, 982, 987, 1018, 1027, 1070, 1084], "permittivity_that_each_adds": [0.18, 0.52, 0.16, 1.16, 0.34, 1.1, 1.08, 0.39, 1.91, 0.13, 0.05, 0.35, 0.12, 0.02, 0.15, 0.0, 0.0, 0.0, 0.0, 0.11, 0.12, 0.0, 0.02, 0.17, 0.0, 0.05, 0.02, 0.18, 0.04, 0.19, 0.0, 0.16, 0.01], "other_optical_frequencies_cm-1": [87, 87, 98, 116, 127, 139, 146, 149, 165, 178, 183, 210, 211, 218, 242, 247, 264, 267, 386, 404, 455, 503, 528, 550, 561, 579, 609, 610, 955, 962, 986, 1014, 1018, 1049, 1060, 1067], "highest_polar_longitudinal_frequency_cm-1": 1162}, "measured": ["Measured: highest zone-centre phonon 1092 cm⁻¹ (powder, 295 K, infrared absorption).", "Measured: refractive index 1.787 (monazite, at 589 nm, middle principal value).", "Measured: static permittivity 11.1 (ceramic, at microwave frequency).", "Measured: static permittivity 10.4 (polycrystal, microwave resonance)."], "ground_state": {"method": "r²SCAN", "program": "dft", "energy_above_hull_meV_per_atom": 0, "magnetic_order": "none"}, "notes_on_the_results": {"notes": ["Of the 8.70 that the ions add to the mean permittivity, 1.91 comes from the vibration at 198 cm⁻¹ (kinetic energy 47% O and 45% La), 1.16 from that at 148 cm⁻¹ (73% O and 17% La) and 1.10 from that at 172 cm⁻¹ (72% O and 19% La). The lowest vibration that adds 0.1 or more is at 90 cm⁻¹ (81% La and 15% O), and adds 0.18. The polar vibrations' mean frequency, weighted by what each adds and taken over inverse squares, is 177 cm⁻¹.", "The lowest optical vibration's kinetic energy is 80% La and 15% O, and the highest one's 58% O and 42% P.", "The structure's symmetry forbids piezoelectricity.", "The remaining notes are on the crystal's structure and ground state.", "Only estimates put some other structures of this formula higher, so one may still be lower. They rest partly on a stored DFT result in the DFT code's r²SCAN, and partly on structures that a learned potential relaxed, and DFT didn't."]}, "run_times": {"this_property": ["r²SCAN DFPT Γ-point phonons, permittivity and Born charges with their ground state (24 atoms, 36 k-points, 36-point k-mesh for the density and further k-points of its own for the field's response): 4.3 min on 4 vCPUs (Intel Xeon Platinum 8488C)."]}}